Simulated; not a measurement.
{"formula": "MgZrAu2Ga2", "space_group": "P-6m2", "property": "plasma frequency and Fermi velocity", "method": {"name": "r²SCAN", "program": "The DFT code and BoltzTraP2 26.3.1", "known_error": "In our tests on 28 metals, its plasma frequencies missed the measured ones by 13% in the median and were mostly too high, most of all in the magnets Fe and FeSn, at 1.7 and 2.6 times the measured."}, "notes": ["BoltzTraP2 interpolated the bands from 162 irreducible k-points. The sums over the Fermi surface are at 300 K, without spin–orbit coupling. The plasma frequency is Drude's, unscreened. All electrons are taken to have one mean free path λ, which isn't calculated. Correlations that make electrons heavier are left out."], "values": {"plasma_frequency_eV": 4.45, "rms_fermi_velocity_1e5_m_per_s": 7.24, "resistivity_times_mean_free_path_1e-16_ohm_m2": 19.3, "lowest_plasma_frequency_eV": 4.37, "highest_plasma_frequency_eV": 4.48, "resistivity_times_mean_free_path_along_best_axis_1e-16_ohm_m2": 16.9, "resistivity_times_mean_free_path_along_worst_axis_1e-16_ohm_m2": 20.9}, "structure": {"cell": {"a": 4.403, "c": 6.486}, "sites": [["Mg", "1a", 0, 0, 0], ["Zr", "1b", 0, 0, 0.5], ["Au", "2h", "1/3", "2/3", 0.2404], ["Ga", "2i", "2/3", "1/3", 0.2861]], "relaxed_in": "r²SCAN", "starting_structure": "a calculated one, made by putting other elements into a structure from the Materials Project or the Crystallography Open Database and relaxing it with the learned potential PET-OMat"}, "ground_state": {"method": "r²SCAN", "program": "dft", "energy_above_hull_meV_per_atom": 8, "magnetic_order": "none"}, "notes_on_the_results": {"notes": ["The plasma frequency is 4.48 eV in the ab plane and 4.37 along c, with a root mean square of 4.45. On their own k-mesh, these sums have 0.26 states per eV and atom at the Fermi level.", "The resistivity times λ is 20.9 × 10⁻¹⁶ Ω m² in the ab plane and 16.9 along c, with a harmonic mean of 19.3."]}, "run_times": {"this_property": ["r²SCAN single point with band energies, 3 runs (6 atoms, 486 k-points): from 17 s (bands at 64 k-points) to 31 s (bands at 320 k-points) on 4 vCPUs (AMD EPYC), summing to 72 s.", "BoltzTraP2, band interpolation and Boltzmann transport, 2 runs (6 atoms, 5 bands): 13 s (64 irreducible k-points) and 13 s (162 irreducible k-points) on 4 vCPUs (AMD EPYC).", "Together these used 6.5 vCPU-minutes."]}}